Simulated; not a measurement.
{"material": "W(110) on V-ended V₃Si(001) (A15 structure)", "family": "metal films on silicides and a germanide", "design": {"metal": "W(110)", "substrate": "V3Si(001):V"}, "interface": "W(110) on V-ended V₃Si(001) (A15 structure)", "metal_structure": "bcc", "model": "A clean film on a clean face, at 0 K. It is strained to a common cell with at least six of its atoms to a layer, and never to a smaller one or a multiple of that, even where the two lattices match, so it usually meets the face at many different sites. The work of adhesion is the work to part them, or twice the metal's surface energy if that is less. The contact angle follows from it by the Young–Dupré equation.", "method": "r²SCAN+rVV10 with PAW at 450 eV, in the DFT code. The learned potential PET-MAD searched for the face's reconstruction and the film's placing, and DFT relaxed the lowest that it found, with the ceramic's lower half held and the film's outer layers rigid. There is no dipole correction. Each material's crystal and surface energy, and an insulator's band edges, were calculated once beforehand, and aren't among this design's timed runs.", "check_against_measurements": {"summary": "No measurement of wetting was found for these crystals, so the values are unchecked. On insulating oxides and halides, the same method's changes were 0.73 J/m² off, against 0.84 for predicting none.", "properties": {}}, "warnings": ["This face's ending names its highest atoms, or an ionic crystal's highest cation, which needn't make up its whole outer plane."], "work_of_adhesion_J_per_m2": 4.82, "work_to_part_J_per_m2": 4.82, "work_to_part_before_sides_relax_J_per_m2": 5.71, "work_to_part_by_PET_MAD_J_per_m2": 4.2, "given_back_as_sides_relax_J_per_m2": {"film": 0.41, "ceramic": 0.48}, "contact_angle_degrees": 77, "metal_surface_energy_J_per_m2": 3.91, "ceramic_surface_energy_mean_of_both_faces_J_per_m2": 2.97, "first_layer_above_highest_ceramic_atom_angstrom": 1.76, "first_layer_to_nearest_ceramic_atom": {"W–V": {"least_angstrom": 2.24, "mean_angstrom": 2.63, "film_atoms": 6, "film_atoms_near_the_least": 2, "near_means_within_angstrom": 0.35}, "W–Si": {"least_angstrom": 2.67, "mean_angstrom": 3.47, "film_atoms": 6, "film_atoms_near_the_least": 2, "near_means_within_angstrom": 0.35}}, "in_the_top_angstrom_of_a_cell_of_the_bare_face": "1 V", "area_angstrom2": 43.6, "film_principal_strains": [0.0442, -0.0155], "angle_as_laid_between_film_shortest_in_plane_bond_and_face_shortest_repeat_degrees": 33.7, "k_mesh": [5, 3, 1], "crystals": ["V₃Si is indexed in Pm-3n, with a = 4.668 Å, as DFT relaxed it. It started from the Crystallography Open Database's entry 2300555, which PET-MAD relaxed first."], "structure_relaxed_by_PET_MAD": {"cell_angstrom": [[4.668, 0.0, 0.0], [0.0, 9.337, 0.0], [0.0, 0.0, 27.39]], "elements": ["V", "V", "V", "V", "Si", "Si", "V", "V", "V", "V", "V", "V", "Si", "Si", "V", "V", "V", "V", "V", "V", "Si", "Si", "V", "V", "V", "V", "V", "V", "Si", "Si", "V", "V", "W", "W", "W", "W", "W", "W", "W", "W", "W", "W", "W", "W", "W", "W", "W", "W", "W", "W", "W", "W", "W", "W", "W", "W"], "positions_angstrom": [[2.333, 3.515, 5.627], [2.333, 8.184, 5.627], [2.333, 1.152, 5.628], [2.333, 5.821, 5.628], [4.667, 0.0, 5.5], [4.667, 4.668, 5.5], [4.667, 2.334, 6.493], [4.667, 7.003, 6.493], [1.17, 9.337, 7.821], [1.17, 4.668, 7.821], [3.497, 9.336, 7.821], [3.497, 4.668, 7.821], [2.334, 2.334, 7.857], [2.334, 7.002, 7.857], [0.0, 2.334, 8.978], [0.0, 7.003, 8.978], [2.332, 3.527, 10.128], [2.333, 8.159, 10.166], [2.335, 1.148, 10.116], [2.327, 5.832, 10.181], [-0.001, -0.015, 10.147], [-0.004, 4.679, 10.204], [4.678, 2.339, 11.249], [4.659, 6.99, 11.316], [1.204, 9.364, 12.503], [1.167, 4.634, 12.68], [3.49, 0.02, 12.506], [3.5, 4.638, 12.639], [2.341, 2.326, 12.366], [2.289, 6.991, 12.519], [0.007, 2.2, 13.395], [-0.067, 7.301, 13.463], [2.53, 4.987, 15.224], [4.858, 6.384, 15.454], [2.403, 8.089, 15.034], [4.746, 9.571, 15.168], [2.407, 11.115, 14.959], [4.824, 3.483, 15.326], [2.482, 3.357, 17.417], [4.822, 4.909, 17.51], [2.491, 6.513, 17.455], [4.8, 8.075, 17.462], [2.457, 9.614, 17.368], [4.798, 11.144, 17.42], [2.476, 4.932, 19.655], [4.81, 6.488, 19.655], [2.476, 8.044, 19.655], [4.81, 9.6, 19.655], [2.476, 11.156, 19.655], [4.81, 3.376, 19.655], [2.476, 3.376, 21.89], [4.81, 4.932, 21.89], [2.476, 6.488, 21.89], [4.81, 8.044, 21.89], [2.476, 9.6, 21.89], [4.81, 11.156, 21.89]]}, "structure_relaxed_by_DFT": {"cell_angstrom": [[4.668, 0.0, 0.0], [0.0, 9.337, 0.0], [0.0, 0.0, 27.39]], "elements": ["V", "V", "V", "V", "Si", "Si", "V", "V", "V", "V", "V", "V", "Si", "Si", "V", "V", "V", "V", "V", "V", "Si", "Si", "V", "V", "V", "V", "V", "V", "Si", "Si", "V", "V", "W", "W", "W", "W", "W", "W", "W", "W", "W", "W", "W", "W", "W", "W", "W", "W", "W", "W", "W", "W", "W", "W", "W", "W"], "positions_angstrom": [[2.333, 3.515, 5.627], [2.333, 8.184, 5.627], [2.333, 1.152, 5.628], [2.333, 5.821, 5.628], [4.667, 0.0, 5.5], [4.667, 4.668, 5.5], [4.667, 2.334, 6.493], [4.667, 7.003, 6.493], [1.17, 9.337, 7.821], [1.17, 4.668, 7.821], [3.497, 9.336, 7.821], [3.497, 4.668, 7.821], [2.334, 2.334, 7.857], [2.334, 7.002, 7.857], [0.0, 2.334, 8.978], [0.0, 7.003, 8.978], [2.338, 3.514, 10.128], [2.339, 8.164, 10.12], [2.338, 1.183, 10.113], [2.339, 5.848, 10.157], [0.005, 0.0, 10.134], [0.005, 4.679, 10.171], [4.676, 2.342, 11.263], [4.678, 7.005, 11.269], [1.2, 9.369, 12.502], [1.208, 4.691, 12.66], [3.494, 0.031, 12.503], [3.487, 4.687, 12.658], [2.343, 2.355, 12.384], [2.352, 7.026, 12.434], [0.01, 2.165, 13.355], [0.023, 7.342, 13.391], [2.359, 4.817, 15.181], [4.689, 6.232, 15.339], [2.356, 7.981, 14.984], [4.693, 9.474, 15.143], [2.356, 10.967, 14.952], [4.694, 3.372, 15.302], [2.363, 3.244, 17.347], [4.698, 4.806, 17.439], [2.362, 6.381, 17.357], [4.698, 7.945, 17.377], [2.364, 9.482, 17.308], [4.698, 11.025, 17.37], [2.366, 4.816, 19.58], [4.7, 6.372, 19.58], [2.366, 7.928, 19.58], [4.7, 9.484, 19.58], [2.366, 11.04, 19.58], [4.7, 3.26, 19.58], [2.366, 3.26, 21.815], [4.7, 4.816, 21.815], [2.366, 6.372, 21.815], [4.7, 7.928, 21.815], [2.366, 9.484, 21.815], [4.7, 11.04, 21.815]]}, "run_times": ["search of a film's placings with PET-MAD (56 atoms): 31 s on 16 vCPUs (AMD EPYC).", "r²SCAN+rVV10 relaxation of a slab, 5 runs (24 to 56 atoms): 39 to 272 s each on 16 vCPUs (AMD EPYC, Intel Xeon)."]}